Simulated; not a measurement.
{"formula": "MnNi2", "space_group": "C2/m", "property": "Bader charges", "method": {"name": "r²SCAN, with Bader's analysis of the density", "program": "our DFT code", "known_error": "In our tests on over 100 crystals, our DFT code's and VASP's mean charges of an element differed by 0.01 e in the median, and by about 0.3 e at most, in perchlorates, where our DFT code's match a calculation with all the electrons."}, "notes": ["Sites are numbered by element in the order of the structure's list, and are given only where an element's atoms differ by 0.05 e or more.", "A Bader charge is not an oxidation state: in a salt it's usually smaller, and in an alloy it also counts how the atoms share the space.", "Our own script averages the atoms' charges, and gives any maximum of the density on a bond between two like atoms of a non-metal or metalloid to those atoms.", "Electrons between the atoms, as in an electride, count as an atom's unless the density has a maximum there.", "The remaining notes are on the crystal's structure and ground state.", "r²SCAN can give a metal moments that are too large, or that the real one lacks, and can choose the wrong order.", "r²SCAN's large moments on Mn made several metals' volumes over 5% too large in our tests."], "structure": {"cell": {"a": 7.82, "b": 3.672, "c": 5.005, "beta": 105.25}, "sites": [["Mn", "4i", 0.3445, 0, 0.1798], ["Ni", "2a", 0, 0, 0], ["Ni", "2c", 0, 0, 0.5], ["Ni", "4i", 0.3267, 0, 0.6661]], "relaxed_in": "r²SCAN", "starting_structure": "a calculated one from the Alexandria database"}, "values": {"mean_charges_e": {"Mn": 0.62, "Ni": -0.31}, "charges_of_unlike_sites_e": {"Ni1": -0.35, "Ni2": -0.19, "Ni3": -0.35}, "mean_basin_volumes_Å3": {"Mn": 10.6, "Ni": 12.1}}, "ground_state": {"method": "r²SCAN", "program": "our DFT code", "energy_above_hull_meV_per_atom": 54, "magnetic_order": "ferromagnetic"}, "run_times": {"this_property": ["Our DFT code, r²SCAN single point with Bader charges (6 atoms, 1,280 k-points, spin-polarised): 52 s on 16 vCPUs (AMD EPYC)."]}}